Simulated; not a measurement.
{"formula": "SrPdCu2", "space_group": "Pmmn", "property": "electric field gradients and quadrupole couplings", "method": {"name": "r²SCAN", "program": "our DFT code", "known_error": "In our tests on 74 crystals, 83 quadrupole couplings of various elements lay typically 10% from the measured ones, and within 25% four times in five, though small ones can be far off."}, "notes": ["The gradients are for atoms at rest. Vzz is the tensor's principal value of largest size. A coupling is the size of eQVzz/h, for the isotope's tabulated quadrupole moment Q (Stone, IAEA, INDC(NDS)-0833, 2021).", "The gradient at Pd is what is left of large parts that cancel. In our repeats of gradients over 0.3 × 10²¹ V/m² that passed our other checks, our DFT code's and VASP's sizes differed by over a quarter at 3 of 36 sites of Pd and 12 of 55 of Pt."], "caution": "Some of these results are doubtful; see the notes after them.", "values": {"sites": {"Sr": {"Vzz_1e21_V_per_m2": -5.25, "asymmetry": 0.8, "isotope": "87Sr", "quadrupole_coupling_size_MHz": 38.7, "highest_NQR_line_MHz": 6.11}, "Pd": {"Vzz_1e21_V_per_m2": 5.39, "asymmetry": 0.1, "isotope": "105Pd", "quadrupole_coupling_size_MHz": 86.1, "highest_NQR_line_MHz": 25.8}, "Cu": {"Vzz_1e21_V_per_m2": 6.19, "asymmetry": 0.04, "Vzz_axis": "at 76° to its shortest bond (to Cu)", "isotope": "63Cu", "quadrupole_coupling_size_MHz": 32.9, "highest_NQR_line_MHz": 16.5}}}, "structure": {"origin_choice": 2, "cell": {"a": 4.258, "b": 6.619, "c": 5.713}, "sites": [["Sr", "2a", 0.25, 0.25, 0.1162], ["Pd", "2b", 0.25, 0.75, 0.3229], ["Cu", "4e", 0.25, 0.0569, 0.5966]], "relaxed_in": "r²SCAN", "starting_structure": "a calculated one from the Alexandria database"}, "ground_state": {"method": "r²SCAN", "program": "our DFT code", "energy_above_hull_meV_per_atom": 52, "magnetic_order": "none"}, "notes_on_the_results": {"notes": ["Among the atoms of Cu, Vzz lies along 2 different directions.", "By Löwdin's projections, Cu's d orbitals hold 9.78 electrons, and dxy + dx²−y² − (dxz + dyz)/2 − dz² is −0.03, with z along the axis of Vzz. These counts move charge from anions to cations, so they compare only between sites with like neighbours, and to about 0.03 electron. A positive imbalance makes Vzz more positive, but uneven p orbitals, which aren't counted, often outweigh it.", "At Sr and Pd, a coarser mesh of k-points may change the gradient by up to a quarter, or by 0.04 × 10²¹ V/m² where it is small."]}, "run_times": {"this_property": ["Our DFT code, r²SCAN single point with electric field gradients, 2 runs (8 atoms): 28 s (2,520 k-points) and 28 s (1,120 k-points) on 16 vCPUs (Intel Xeon).", "Our DFT code, r²SCAN single point (8 atoms, 588 k-points): 60 s on 4 vCPUs (Intel Xeon).", "Together these used 19 vCPU-minutes."]}}